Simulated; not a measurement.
{"formula": "Ca2Mn3O8", "space_group": "C2/m", "property": "band gap", "method": {"name": "HSE06, without phonons or spin–orbit coupling", "program": "dft", "known_error": "In our tests on 44 magnetic insulators of 3d metals, HSE06 missed the measured gap, mostly an edge of absorption, by 0.7 eV on average, and was usually too wide."}, "notes": ["The least direct gap is taken within one spin.", "HSE06's band edges were sought on its k-mesh, at points where the ground state's bands lie at or near their edges, and where its own levels pointed to a narrower gap. So a place that symmetry doesn't fix is usually taken from those bands, and is only rough.", "Excitations within a partly filled d shell can absorb light far below this gap.", "Coordinates of k are in the reciprocal axes of the conventional cell.", "The remaining notes are on the crystal's structure and ground state.", "r²SCAN+U can choose the wrong magnetic order, or give one to a crystal that really has none."], "caution": "The crystal's structure or ground state is in some doubt; see the notes after the results.", "values": {"band_gap_eV": 3.34, "gap_type": "indirect", "valence_top_at": "near k = (0.01, 0.62, 0)", "conduction_bottom_at": "near k = (0.02, 0.46, −0.32)", "least_direct_gap_eV": 3.45, "least_direct_gap_at": "near k = (0.06, 0.47, −0.13)", "sizes_of_the_largest_moments_within_atomic_spheres_μB": {"Mn": 2.65}}, "measured": ["Measured: ordered moment 2 μB (for Mn, 4 K, neutron powder diffraction)."], "structure": {"cell": {"a": 11.021, "b": 5.841, "c": 4.947, "beta": 109.66}, "sites": [["Ca", "4i", 0.2759, 0, 0.8347], ["Mn", "2a", 0, 0, 0], ["Mn", "4h", 0, 0.2588, 0.5], ["O", "4i", 0.0964, 0, 0.4024], ["O", "4i", 0.3973, 0, 0.5419], ["O", "8j", 0.1004, 0.2223, 0.8913]], "relaxed_in": "r²SCAN+U (U = 1.7 eV on Mn)", "starting_structure": "a measured one from the Crystallography Open Database"}, "ground_state": {"method": "r²SCAN+U", "program": "dft", "energy_above_hull_meV_per_atom": 0, "band_gap_eV": 2.04, "magnetic_order": "ferromagnetic", "kind_of_order_is_decided_in_this_method": false}, "notes_on_the_results": {"notes": ["Both edges belong to the majority spin.", "The remaining notes are on the crystal's structure and ground state.", "The magnetic order is undecided, since the lowest states are too close to rank with confidence.", "The gap depends on the order: in r²SCAN+U and on the same k-points, another state, with opposed spins and no net moment, has a gap that is 0.08 eV wider."]}, "run_times": {"this_property": ["HSE06 single point with band energies (13 atoms, 48 k-points, bands at 4 k-points, spin-polarised): 2.8 min on 16 vCPUs (AMD EPYC)."]}}